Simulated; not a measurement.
{"series": "Ge on N in GaN", "what_changes": "the dopant's concentration, and with it the shape of its ordered array", "about": "These values are gathered from the members' own records, and the series may have further members that aren't given here. A pair of members is compared in the methods that have both. The methods disagree on it if two put it in opposite orders, each by more than any stated margin, and it's otherwise too close to tell if one is within that margin. Signs are counted likewise. A percentage is null where the mean size is within the margin. Agreement between methods doesn't show that they're right.", "quantities": [{"quantity": "free electrons for each dopant, with holes negative", "methods_and_checks": ["Plane-wave PAW calculations in VASP 6.6.1 (our patched build) of ordered supercells with the undoped lattice, on r²SCAN's structures (with rVV10 in a layered host), with no spin–orbit coupling. Our own script unfolds their bands onto the host's."], "members": [{"member": "1.39% of the N sites (6.1×10²⁰ cm⁻³)", "note": "In r²SCAN, TASK and LAK it has a moment.", "r²SCAN": 0.0, "TASK": 0.0, "LAK": 0.0}, {"member": "2.08% of the N sites (9.2×10²⁰ cm⁻³)", "note": "In r²SCAN, TASK and LAK it has a moment. In r²SCAN, TASK and LAK a band edge isn't well defined.", "r²SCAN": 0.0, "TASK": 0.0, "LAK": 0.0}, {"member": "2.78% of the N sites (1.2×10²¹ cm⁻³)", "note": "In HSE06, r²SCAN, TASK and LAK it has a moment. In r²SCAN, TASK and LAK a band edge isn't well defined.", "HSE06": 0.0, "r²SCAN": 0.0, "TASK": 0.0, "LAK": 0.0}, {"member": "6.25% of the N sites (2.7×10²¹ cm⁻³)", "note": "In HSE06 it has a moment. In HSE06, r²SCAN, TASK and LAK a band edge isn't well defined.", "HSE06": 0.0, "r²SCAN": 0.0, "TASK": 0.0, "LAK": 0.0}], "agreement": {"margin": 0.15, "all methods": {"on_each_member's_sign": {"agree": 0, "disagree": 0, "too_close_to_tell": 4}, "on_each_pair's_order": {"agree": 0, "disagree": 0, "too_close_to_tell": 6}}, "TASK against r²SCAN": {"on_each_member's_sign": {"agree": 0, "disagree": 0, "too_close_to_tell": 4}, "on_each_pair's_order": {"agree": 0, "disagree": 0, "too_close_to_tell": 6}, "mean_difference": 0.0, "mean_absolute_difference_as_percent_of_the_mean_size": null, "mean_absolute_difference_in_changes_between_members_as_percent_of_their_mean_size": null}, "LAK against r²SCAN": {"on_each_member's_sign": {"agree": 0, "disagree": 0, "too_close_to_tell": 4}, "on_each_pair's_order": {"agree": 0, "disagree": 0, "too_close_to_tell": 6}, "mean_difference": 0.0, "mean_absolute_difference_as_percent_of_the_mean_size": null, "mean_absolute_difference_in_changes_between_members_as_percent_of_their_mean_size": null}, "HSE06 against r²SCAN": {"on_each_member's_sign": {"agree": 0, "disagree": 0, "too_close_to_tell": 2}, "on_each_pair's_order": {"agree": 0, "disagree": 0, "too_close_to_tell": 1}, "mean_difference": 0.0, "mean_absolute_difference_as_percent_of_the_mean_size": null, "mean_absolute_difference_in_changes_between_members_as_percent_of_their_mean_size": null}}}, {"quantity": "the change in the gap between the host's band edges, at the undoped lattice, in eV", "methods_and_checks": ["Plane-wave PAW calculations in VASP 6.6.1 (our patched build) of ordered supercells with the undoped lattice, on r²SCAN's structures (with rVV10 in a layered host), with no spin–orbit coupling. Our own script unfolds their bands onto the host's. None of these functionals has the carriers' dynamical screening, which narrows a real doped crystal's gap, and only the hybrid has part of their exchange. The gap's narrowing by carriers missed our check: for Si in β-Ga₂O₃ and Zn in GaAs, HSE06 gave only about 12% of that inferred from measurements, and the meta-GGAs about 5%. For 11 isovalent dopants in tetrahedral hosts and In₂O₃, HSE06's change of gap, with the lattice free, always had the measured sign, and a median error of 0.02 eV, or 18% (15 to 34% in the meta-GGAs). It missed our check on the differences between one host's dopants. The array's shape matters. For 147 dopants in two shapes of cell, scaled to one concentration, r²SCAN's change of gap differed by a median of 0.012 eV (28% of it), and for one in ten by over 0.04 eV, or more than its own size. The edges are the host's own, at Γ and at Γ, and each is the mean of any states that the dopant splits, at one k-point of the cell. Its own states, a split-off one or another valley may lie further into the gap."], "members": [{"member": "1.39% of the N sites (6.1×10²⁰ cm⁻³)", "note": "In r²SCAN, TASK and LAK it has a moment.", "r²SCAN": 0.115, "TASK": 0.114, "LAK": 0.113}, {"member": "2.08% of the N sites (9.2×10²⁰ cm⁻³)", "note": "In r²SCAN, TASK and LAK it has a moment. In r²SCAN, TASK and LAK a band edge isn't well defined."}, {"member": "2.78% of the N sites (1.2×10²¹ cm⁻³)", "note": "In HSE06, r²SCAN, TASK and LAK it has a moment. In r²SCAN, TASK and LAK a band edge isn't well defined.", "HSE06": 0.218}, {"member": "6.25% of the N sites (2.7×10²¹ cm⁻³)", "note": "In HSE06 it has a moment. In HSE06, r²SCAN, TASK and LAK a band edge isn't well defined."}]}, {"quantity": "the change in the gap once the lattice is free, in eV", "methods_and_checks": ["Plane-wave PAW calculations in VASP 6.6.1 (our patched build) of ordered supercells with the undoped lattice, on r²SCAN's structures (with rVV10 in a layered host), with no spin–orbit coupling. Our own script unfolds their bands onto the host's. None of these functionals has the carriers' dynamical screening, which narrows a real doped crystal's gap, and only the hybrid has part of their exchange. The gap's narrowing by carriers missed our check: for Si in β-Ga₂O₃ and Zn in GaAs, HSE06 gave only about 12% of that inferred from measurements, and the meta-GGAs about 5%. For 11 isovalent dopants in tetrahedral hosts and In₂O₃, HSE06's change of gap, with the lattice free, always had the measured sign, and a median error of 0.02 eV, or 18% (15 to 34% in the meta-GGAs). It missed our check on the differences between one host's dopants. The array's shape matters. For 147 dopants in two shapes of cell, scaled to one concentration, r²SCAN's change of gap differed by a median of 0.012 eV (28% of it), and for one in ten by over 0.04 eV, or more than its own size. The edges are the host's own, at Γ and at Γ, and each is the mean of any states that the dopant splits, at one k-point of the cell. Its own states, a split-off one or another valley may lie further into the gap. To that is added the undoped host's change of gap, in r²SCAN, under the strain that would free the doped cell."], "members": [{"member": "1.39% of the N sites (6.1×10²⁰ cm⁻³)", "note": "In r²SCAN, TASK and LAK it has a moment.", "r²SCAN": 0.033, "TASK": 0.032, "LAK": 0.03}, {"member": "2.08% of the N sites (9.2×10²⁰ cm⁻³)", "note": "In r²SCAN, TASK and LAK it has a moment. In r²SCAN, TASK and LAK a band edge isn't well defined."}, {"member": "2.78% of the N sites (1.2×10²¹ cm⁻³)", "note": "In HSE06, r²SCAN, TASK and LAK it has a moment. In r²SCAN, TASK and LAK a band edge isn't well defined.", "HSE06": 0.055}, {"member": "6.25% of the N sites (2.7×10²¹ cm⁻³)", "note": "In HSE06 it has a moment. In HSE06, r²SCAN, TASK and LAK a band edge isn't well defined."}]}, {"quantity": "the lattice's mean linear strain over the dopants' density, in Å³", "methods_and_checks": ["r²SCAN in VASP 6.6.1 (our patched build): the stress of an ordered supercell, relaxed at the undoped lattice, over the host's stiffness. Against measured lattices, for 17 dopants in Si, Ge, diamond, GaAs, GaSb and two oxides, the median error in the strain over the dopants' density was 0.25 Å³, or 9%, with every sign right, which passed our check. In those oxides, Nb's in SrTiO₃ was 1% too large, and Sn's in In₂O₃ 37% too small. It has no layered host."], "members": [{"member": "1.39% of the N sites (6.1×10²⁰ cm⁻³)", "note": "In r²SCAN, TASK and LAK it has a moment.", "r²SCAN": 5.98}, {"member": "2.08% of the N sites (9.2×10²⁰ cm⁻³)", "note": "In r²SCAN, TASK and LAK it has a moment. In r²SCAN, TASK and LAK a band edge isn't well defined.", "r²SCAN": 5.94}, {"member": "2.78% of the N sites (1.2×10²¹ cm⁻³)", "note": "In HSE06, r²SCAN, TASK and LAK it has a moment. In r²SCAN, TASK and LAK a band edge isn't well defined.", "r²SCAN": 5.96}, {"member": "6.25% of the N sites (2.7×10²¹ cm⁻³)", "note": "In HSE06 it has a moment. In HSE06, r²SCAN, TASK and LAK a band edge isn't well defined.", "r²SCAN": 6.0}]}]}